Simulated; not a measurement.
{"formula": "SrVSiO5", "space_group": "C2/c", "property": "relaxed structure and formation energy", "method": {"name": "r²SCAN+U (U = 1 eV on V)", "program": "dft", "known_error": "On oxides and halides with a U in our tests, it missed measured formation enthalpies by 0.03 eV per atom and volumes by 1% on average. Its competing phases and elements may have used any of our builds. Put on one zero, their energies agreed within 0.13 meV per atom in nine of ten, but about one magnetic run in fifty ended in another state."}, "notes": ["The hull is built from a list of measured and predicted phases of these elements, in the same method. Most of those were relaxed by a learned potential and then loosely by DFT, which in a few left the potential's cell as it was.", "The energies of the metals with a U, and of O₂, F₂ and Cl₂, each have a shift that is fitted to measured formation enthalpies.", "A label such as O1 counts that element's sites, in the structure's order.", "The formation energy is relative to fcc Sr (ferromagnetic in r²SCAN, unlike the real metal; the moments lower that metal by about 8 meV per Sr atom), V's fitted energy, diamond Si and O₂'s fitted energy.", "Our list of phases has no other structure of this formula, so none was compared.", "Its gap is called direct or indirect in the zone of the magnetic cell, which is twice as large as the crystal's primitive cell and folds its bands.", "In our tests on six oxides and oxyhalides of Ti or V with one d electron, the gap in r²SCAN with a U was 0.1 to 0.7 eV too narrow in three, but about 0.8 too wide in the three whose measured gaps are only 0.1 to 0.2 eV.", "r²SCAN+U can choose the wrong magnetic order, or give one to a crystal that really has none.", "A U can give moments to a compound with one d electron that really has none, as it does the metal SrVO₃, and VO₂, whose ions really pair."], "caution": "Some of these results are doubtful; see the notes after them.", "structure": {"cell": {"a": 6.655, "b": 8.904, "c": 6.986, "beta": 113.24}, "sites": [["Sr", "4e", 0, 0.3337, 0.25], ["V", "4a", 0, 0, 0], ["Si", "4e", 0, 0.6873, 0.25], ["O", "4e", 0, 0.0552, 0.25], ["O", "8f", 0.0948, 0.2073, 0.6118], ["O", "8f", 0.1893, 0.4249, 0.9057]], "relaxed_in": "r²SCAN+U (U = 1 eV on V)", "before_relaxation": {"source": "a calculated one from the Alexandria database", "space_group": "C2/c", "cell": {"a": 6.755, "b": 8.999, "c": 7.11, "beta": 113.55}, "sites": [["Sr", "4e", 0, 0.3329, 0.25], ["V", "4a", 0, 0, 0], ["Si", "4e", 0, 0.6866, 0.25], ["O", "4e", 0, 0.0562, 0.25], ["O", "8f", 0.0942, 0.2086, 0.6122], ["O", "8f", 0.1887, 0.4264, 0.9035]]}}, "values": {"formation_energy_eV_per_atom": -3.037, "energy_above_hull_meV_per_atom": 11, "band_gap_eV": 0.88, "gap_is_direct": true, "least_direct_gap_eV": 0.88, "density_g_per_cm3": 4.31, "volume_Å3_per_atom": 11.89, "magnetic_order": "antiferromagnetic", "kind_of_order_is_decided_in_this_method": true, "net_moment_μB_per_formula_unit": 0.0, "dimensions_of_bonding": 3, "is_polar": false, "nearest_neighbours_Å": {"Si–O": 1.64, "V–O": 1.81, "Sr–O": 2.48}, "neighbours": {"Sr": "9 O (7 at 2.48 to 2.61 and 2 at 3.23 Å) and 1 Si at 3.15 Å [2 more O at 3.54 Å]", "V": "6 O (2 at 1.81, 2 at 2.01 and 2 at 2.02 Å) [VO₆ octahedron, uneven bonds, angles 87 to 93°]", "Si": "4 O at 1.64 Å [SiO₄ tetrahedron, angles 105 to 111°]", "O1": "2 V at 1.81 Å (149° apart) and 1 Sr at 2.48 Å", "O2": "1 Si at 1.64 Å, 1 V at 2.01 Å (Si–O–V 128°) and 2 Sr at 2.51 and 2.61 Å", "O3": "1 Si at 1.64 Å, 1 V at 2.02 Å (Si–O–V 147°) and 2 Sr at 2.51 and 3.23 Å"}, "shortest_distances_of_other_pairs_Å": {"V–Si": 3.29, "Sr–V": 3.42, "V–V": 3.49, "Si–Si": 3.92}, "lowest_mixture_of_other_formulas": [{"formula": "SrVSi2O7", "space_group": "Cmcm", "share_of_atoms": 0.589, "formation_energy_eV_per_atom": -3.078, "structure_is_from": "the Materials Project"}, {"formula": "Sr3V2O8", "space_group": "R-3m", "share_of_atoms": 0.232, "formation_energy_eV_per_atom": -3.057, "structure_is_from": "the Materials Project"}, {"formula": "V2O3", "space_group": "C2/c", "share_of_atoms": 0.089, "formation_energy_eV_per_atom": -2.517, "structure_is_from": "the Materials Project"}, {"formula": "SrSiO3", "space_group": "C2/c", "share_of_atoms": 0.089, "formation_energy_eV_per_atom": -3.359, "structure_is_from": "the Materials Project"}], "energy_above_that_mixture_meV_per_atom": 11}, "notes_on_the_results": {"notes": ["A learned potential took the relaxation's first steps, and DFT finished it. Its relaxation looked for no distortion of lower symmetry, except any that an order of spins or orbitals brings. A separate calculation of its harmonic phonons, in the same method, gave an imaginary mode. That may mean that the crystal would distort at 0 K, but in a metal or a magnet it can also be only an error of that calculation. These values are for the structure as given.", "Through its 9 O, Sr shares edges with 4 Sr, 4 V and 3 Si, and corners with 2 V and 2 Si. Through its 6 O, V shares edges with 4 Sr, and corners with 2 Sr, 2 V (V–O–V 149°) and 4 Si. Through its 4 O, Si shares edges with 3 Sr, and corners with 2 Sr and 4 V.", "Occupations of the d shells' natural orbitals, out of 1 for each spin, with U = 1 eV on V: V, majority 0.99, 0.35, 0.28, 0.25, 0.22 and minority 0.31, 0.26, 0.19, 0.17, 0.10.", "The electrons with a U may settle in several states, and this is the lowest that a search found in this cell."]}, "run_times": {"relaxation_and_ground_state": ["The learned potential PET-OMat, first guess at the structure, which DFT may not use (16 atoms): 9 s on 4 vCPUs (AMD EPYC).", "r²SCAN+U single point, 6 runs: from 9 s (16 atoms, 84 k-points, light settings) to 32 s (32 atoms, 16 k-points, spin-polarised, light settings) on 4 vCPUs (AMD EPYC), summing to 2.0 min.", "r²SCAN+U single point, 18 runs (spin-polarised): from 7 s (16 atoms, 96 k-points, light settings) to 39 s (32 atoms, 120 k-points) on 16 vCPUs (AMD EPYC), summing to 5.1 min.", "r²SCAN+U search for the lowest filling of the orbitals, 2 runs (spin-polarised, light settings): 34 s (32 atoms, 8 k-points) and 49 s (16 atoms, 18 k-points) on 4 vCPUs (AMD EPYC).", "r²SCAN+U relaxation (16 atoms, 100 k-points, spin-polarised, 6 steps): 13 s on 16 vCPUs (AMD EPYC).", "r²SCAN+U single point with band energies, 3 runs (32 atoms, 120 k-points, spin-polarised): from 34 s (bands at 11 k-points) to 66 s (bands at 136 k-points) on 16 vCPUs (AMD EPYC), summing to 2.3 min.", "Together these used 2.3 vCPU-hours."]}}